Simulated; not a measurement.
{"formula": "C14H23NO2", "space_group": "P-1", "property": "relaxed structure and formation energy", "method": {"name": "r²SCAN+rVV10", "program": "dft", "known_error": "On molecular and organic crystals with hydrogen in our tests, none with a Hubbard U, it put 14 formation energies 0.1 eV per atom below their measured enthalpies, and made volumes 5% too small, on average. Its competing phases and elements may have used any of our builds. Put on one zero, their energies agreed within 0.13 meV per atom in nine of ten, but about one magnetic run in fifty ended in another state."}, "notes": ["The hull is built from a list of measured and predicted phases of these elements, in the same method. Most of those were relaxed by a learned potential and then loosely by DFT, which in a few left the potential's cell as it was.", "The formation energy leaves out zero-point energy, which matters with so much hydrogen, and in our tests those of compounds rich in N–H bonds lay 0.06 to 0.19 eV per atom below their measured enthalpies.", "The cohesive energy is relative to free atoms, and not to free molecules.", "An organic compound can lie far above the hull and still keep, since its bonds change only over high barriers.", "The groups are judged by their atoms' distances, and leave out bonds to metals.", "A label such as C1 counts that element's sites, in the structure's order.", "The formation energy is relative to graphite, H₂ molecules, O₂ molecules and N₂ molecules.", "Our list of phases has no other structure of this formula, so none was compared.", "In a crystal of molecules, the gap in r²SCAN+rVV10 was typically 35 to 45% narrower than by G₀W₀ in our tests."], "structure": {"cell": {"a": 5.627, "b": 7.442, "c": 16.952, "alpha": 95.83, "beta": 93.33, "gamma": 107.92}, "sites": [["C", "2i", -0.0021, 0.0323, 0.2917], ["C", "2i", 0.0599, 0.9685, 0.6212], ["C", "2i", 0.0923, 0.5512, 0.8209], ["C", "2i", 0.088, 0.5673, 0.3148], ["C", "2i", 0.1411, 0.5287, 0.6587], ["C", "2i", 0.1099, 0.5544, 0.2329], ["C", "2i", 0.1701, 0.0933, 0.8524], ["C", "2i", 0.1643, 0.1494, 0.4359], ["C", "2i", 0.2223, 0.0941, 0.7653], ["C", "2i", 0.3204, 0.6472, 0.7938], ["C", "2i", 0.3124, 0.6858, 0.3703], ["C", "2i", 0.343, 0.2218, 0.9962], ["C", "2i", 0.3434, 0.6358, 0.7125], ["C", "2i", 0.3942, 0.2167, 0.909], ["H", "2i", 0.0088, 0.1441, 0.8615], ["H", "2i", 0.0709, 0.559, 0.8843], ["H", "2i", 0.0479, 0.1781, 0.2764], ["H", "2i", 0.1107, 0.1149, 0.6066], ["H", "2i", 0.1154, 0.9467, 0.8671], ["H", "2i", 0.1243, 0.7047, 0.474], ["H", "2i", 0.1617, 0.9844, 0.2838], ["H", "2i", 0.1654, 0.5218, 0.5958], ["H", "2i", 0.1865, 0.2766, 0.0068], ["H", "2i", 0.2199, 0.9175, 0.612], ["H", "2i", 0.2705, 0.2405, 0.7507], ["H", "2i", 0.2522, 0.5295, 0.4661], ["H", "2i", 0.2937, 0.0795, 0.0149], ["H", "2i", 0.2876, 0.6275, 0.2114], ["H", "2i", 0.3551, 0.8366, 0.3638], ["H", "2i", 0.3869, 0.0473, 0.7565], ["H", "2i", 0.4785, 0.7315, 0.8354], ["H", "2i", 0.4503, 0.3619, 0.8928], ["H", "2i", 0.4353, 0.7593, 0.4933], ["H", "2i", 0.5064, 0.3135, 0.0347], ["H", "2i", 0.4769, 0.6441, 0.3567], ["H", "2i", 0.5176, 0.7121, 0.6901], ["H", "2i", 0.4457, 0.8357, 0.0998], ["O", "2i", 0.1457, 0.2879, 0.4831], ["O", "2i", 0.3622, 0.1051, 0.4341], ["N", "2i", 0.2789, 0.6686, 0.4552]], "relaxed_in": "r²SCAN+rVV10", "before_relaxation": {"source": "a measured one from the Crystallography Open Database", "space_group": "P-1", "cell": {"a": 5.738, "b": 7.734, "c": 17.167, "alpha": 97.89, "beta": 92.86, "gamma": 107.34}, "sites": [["C", "2i", 0.0101, 0.0329, 0.2914], ["C", "2i", 0.0477, 0.9606, 0.6224], ["C", "2i", 0.0532, 0.5507, 0.8192], ["C", "2i", 0.101, 0.5688, 0.317], ["C", "2i", 0.1288, 0.5191, 0.6613], ["C", "2i", 0.1366, 0.5514, 0.2371], ["C", "2i", 0.1502, 0.0962, 0.8519], ["C", "2i", 0.1693, 0.158, 0.4344], ["C", "2i", 0.2043, 0.0911, 0.7662], ["C", "2i", 0.2804, 0.6378, 0.7968], ["C", "2i", 0.3129, 0.6865, 0.3755], ["C", "2i", 0.3143, 0.2273, 0.9947], ["C", "2i", 0.3181, 0.6225, 0.718], ["C", "2i", 0.3663, 0.2167, 0.9093], ["H", "2i", 0.0081, 0.1423, 0.8594], ["H", "2i", 0.0266, 0.5608, 0.8736], ["H", "2i", 0.0542, 0.1587, 0.2783], ["H", "2i", 0.0971, 0.0868, 0.6097], ["H", "2i", 0.1043, 0.9697, 0.8643], ["H", "2i", 0.13, 0.695, 0.4761], ["H", "2i", 0.1538, 0.9883, 0.2849], ["H", "2i", 0.157, 0.5084, 0.607], ["H", "2i", 0.1761, 0.2758, 0.0023], ["H", "2i", 0.1878, 0.9119, 0.6154], ["H", "2i", 0.2467, 0.2172, 0.7535], ["H", "2i", 0.252, 0.533, 0.462], ["H", "2i", 0.2732, 0.1044, 0.0094], ["H", "2i", 0.2927, 0.6102, 0.221], ["H", "2i", 0.3402, 0.8168, 0.3702], ["H", "2i", 0.3487, 0.0476, 0.759], ["H", "2i", 0.4102, 0.7079, 0.8356], ["H", "2i", 0.4147, 0.3422, 0.8958], ["H", "2i", 0.419, 0.747, 0.4928], ["H", "2i", 0.4597, 0.3085, 0.0281], ["H", "2i", 0.4629, 0.6556, 0.3619], ["H", "2i", 0.4741, 0.683, 0.7022], ["H", "2i", 0.4931, 0.8314, 0.0975], ["O", "2i", 0.1474, 0.291, 0.4821], ["O", "2i", 0.3661, 0.1205, 0.4313], ["N", "2i", 0.2763, 0.6651, 0.458]]}}, "values": {"formation_energy_eV_per_atom": -0.243, "energy_above_hull_meV_per_atom": 84, "cohesive_energy_eV_per_atom": 4.55, "band_gap_eV": 4.42, "gap_is_direct": false, "least_direct_gap_eV": 4.44, "density_g_per_cm3": 1.18, "volume_Å3_per_atom": 8.36, "magnetic_order": "none", "covalent_groups_of_non_metals_per_formula_unit": {"C7H13O2": 1, "C7H10N": 1}, "dimensions_of_bonding": 0, "is_polar": false, "nearest_neighbours_Å": {"H–N": 1.04, "C–H": 1.08, "C–O": 1.26, "C–C": 1.39}, "neighbours": {"C1, C2, C7, C9 and C14": "2 H at 1.09 to 1.10 Å (106 to 108° apart) and 2 C at 1.52 to 1.53 Å (C–C–C 112 to 113°)", "C3, C5, C6, C10 and C13": "1 H at 1.08 to 1.09 Å and 2 C at 1.39 to 1.40 Å (C–C–C 119 to 121°)", "C4": "3 C (1 at 1.39, 1 at 1.40 and 1 at 1.50 Å)", "C8": "2 O at 1.26 and 1.27 Å (123° apart) and 1 C at 1.52 Å", "C11": "2 H at 1.09 Å (108° apart), 1 N at 1.48 Å and 1 C at 1.50 Å (N–C–C 114°)", "C12": "3 H at 1.09 Å and 1 C at 1.52 Å", "H1, H2, H3, H4, H5, H7, H8, H9, H10, H11, H13, H14, H15, H16, H17, H18, H20, H21, H22 and H23": "1 C at 1.08 to 1.10 Å", "H6 and H19": "1 N at 1.04 to 1.06 Å, facing 1 O at 1.65 to 1.74 Å (N–H···O 165 to 169°)", "H12": "1 N at 1.04 Å, facing 1 O at 1.77 Å (N–H···O 169°)", "O1 and O2": "1 C at 1.26 to 1.27 Å", "N": "3 H (2 at 1.04 and 1 at 1.06 Å) and 1 C at 1.48 Å"}, "lowest_mixture_of_other_formulas": [{"formula": "CH4", "space_group": "I-43m", "share_of_atoms": 0.5, "formation_energy_eV_per_atom": -0.258, "structure_is_from": "the Materials Project"}, {"formula": "C", "share_of_atoms": 0.25}, {"formula": "NH3·H2O", "space_group": "Pbca", "share_of_atoms": 0.175, "formation_energy_eV_per_atom": -0.675}, {"formula": "H2O", "space_group": "R-3", "share_of_atoms": 0.075, "formation_energy_eV_per_atom": -1.067, "structure_is_from": "the Materials Project"}], "energy_above_that_mixture_meV_per_atom": 84}, "measured": ["Measured at 180 K: a = 5.738 Å, b = 7.734 Å, c = 17.167 Å, α = 97.89°, β = 92.86° and γ = 107.34° (Wood and Clarke, Acta Crystallographica E, 2013; COD 2237809). The relaxed volume is 6.7% smaller. In the measured cell, the relaxed fractional coordinates put every atom but H within 0.23 Å of its measured place, and every H within 0.38 Å. A measured place of H is often rough, above all where it was found with X-rays, which hardly see H and put it too near the atom that it is bonded to."], "notes_on_the_results": {"notes": ["DFT reaches this structure both by itself and after a learned potential has taken the relaxation's first steps. No distortion of lower symmetry was looked for, except any that an order of spins or orbitals brings, so the crystal may be unstable against one.", "Its volume ends 7% smaller than in the measured structure from which it began. The calculation leaves out thermal and zero-point expansion.", "The strongest bonds, judged by their lengths, form separate C₇H₁₃O₂ and C₇H₁₀N groups, and the shortest contact between those is H–O at 1.65 Å. Between atoms other than H it is O–N at 2.69 Å.", "No moments survive from a start with parallel spins.", "The band gap is indirect, from a point near k = (0.38, 0.33, −0.42) to the zone-boundary point k = (0.5, 0, 0). The least direct gap lies at the zone-boundary point k = (0.5, 0, 0). Here k is in the reciprocal axes of the conventional cell."]}, "run_times": {"relaxation_and_ground_state": ["The learned potential PET-MAD, first guess at the structure, which DFT may not use (80 atoms): 73 s on 4 vCPUs (AMD EPYC).", "r²SCAN+rVV10 single point, 2 runs (80 atoms, 18 k-points, spin-polarised): 25 to 30 s each on 16 vCPUs (Intel Xeon).", "r²SCAN+rVV10 relaxation, 3 runs (80 atoms): from 22 s (12 k-points, 11 steps) to 67 s (18 k-points, 14 steps) on 16 vCPUs (Intel Xeon), summing to 2.2 min.", "r²SCAN+rVV10 single point with band energies, 2 runs (80 atoms, 16 k-points): 19 s (bands at 23 k-points) and 37 s (bands at 72 k-points) on 16 vCPUs (Intel Xeon).", "Together these used 69 vCPU-minutes."]}}